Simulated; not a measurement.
{"formula": "Ni3S2", "space_group": "R32", "property": "sound speeds, the Debye temperature, and rough estimates of the thermal conductivity", "method": {"name": "Christoffel's equation for sound, starting from the crystal as relaxed in r²SCAN", "program": "dft", "run_in": "r²SCAN", "by_quantity": ["Debye temperature, longitudinal speed of sound, transverse speed of sound: r²SCAN, from the elastic constants"], "in_general": "The elastic constants, from strained cells in the ground state's own method, give the speeds and the Debye temperature. Cahill's model gives the conductivity of a glass, and Slack's formula a rough one for the crystal, with no scattering calculated and the anharmonicity guessed from Poisson's ratio. In our test on 51 measured crystals, with r²SCAN's elastic constants, Slack's was typically off by a factor of 2.6, either way. The ground state's own program gives the stresses. Our own scripts fit the elastic constants to them, and apply the published formulas."}, "values": {"longitudinal_sound_speed_of_a_polycrystal_in_km/s": 6.05, "shear_sound_speed_of_a_polycrystal_in_km/s": 3.2, "Debye_mean_of_the_sound_speeds_in_km/s": 3.57, "highest_sound_speed_in_any_direction_in_km/s": 6.21, "lowest_sound_speed_in_any_direction_in_km/s": 2.96, "acoustic_impedance_of_a_polycrystal_in_MRayl": 36.7, "Debye_temperature_from_the_elastic_constants_in_K": 450, "least_lattice_thermal_conductivity_at_300_K_by_Cahill's_model_in_W/(m_K)": 1.07, "lattice_thermal_conductivity_at_300_K_by_Slack's_formula_in_W/(m_K)": null}, "structure": {"cell": {"a": 5.676, "c": 7.059}, "sites": [["Ni", "9d", 0.7449, 0, 0], ["S", "6c", 0, 0, 0.2455]], "relaxed_in": "r²SCAN", "starting_structure": "a measured one from the Crystallography Open Database"}, "notes_on_the_results": {"notes": ["Sound, from the elastic constants by the DFT code's r²SCAN: in a polycrystal 6.05 km/s lengthwise and 3.20 in shear, from a bulk modulus of 139 GPa, a shear modulus of 62.2 GPa and a density of 6.08 g/cm³. Its acoustic impedance is 36.7 MRayl.", "The three waves' speeds in km/s are 6.20, 3.20 and 2.96 along a; 6.20, 3.12 and 3.12 along c. Over all directions they range from 2.96 to 6.21.", "Debye temperature: 450 K, from a mean speed of 3.57 km/s, which is over the single crystal's directions and weights the slowest waves most.", "Cahill's model gives 1.07 W/(m K) at 300 K for the conductivity that its lattice would have as a glass, which is roughly the least that it could have.", "In r²SCAN it is a metal, whose electrons carry and scatter heat, so Slack's estimate is left out."]}, "run_times": {"this_calculation": ["r²SCAN relaxation in a fixed cell for the elastic constants, 4 runs (5 atoms, 17×17×17 k-mesh, 4 steps): 1.8 to 3.7 min each on 16 vCPUs, summing to 12 min."]}}